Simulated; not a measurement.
{"formula": "MnNi3", "space_group": "Cmmm", "property": "Bader charges", "method": {"name": "r²SCAN, with Bader's analysis of the density", "program": "our DFT code", "known_error": "In our tests on over 100 crystals, our DFT code's and VASP's mean charges of an element differed by 0.01 e in the median, and by about 0.3 e at most, in perchlorates, where our DFT code's match a calculation with all the electrons."}, "notes": ["Sites are numbered by element in the order of the structure's list, and are given only where an element's atoms differ by 0.05 e or more.", "A Bader charge is not an oxidation state: in a salt it's usually smaller, and in an alloy it also counts how the atoms share the space.", "Our own script averages the atoms' charges, and gives any maximum of the density on a bond between two like atoms of a non-metal or metalloid to those atoms.", "Electrons between the atoms, as in an electride, count as an atom's unless the density has a maximum there.", "The remaining notes are on the crystal's structure and ground state.", "r²SCAN can give a metal moments that are too large, or that the real one lacks, and can choose the wrong order."], "structure": {"cell": {"a": 5.053, "b": 6.897, "c": 2.586}, "sites": [["Mn", "2a", 0, 0, 0], ["Ni", "2b", 0.5, 0, 0], ["Ni", "4f", 0.25, 0.25, 0.5]], "relaxed_in": "r²SCAN", "starting_structure": "a calculated one from the Alexandria database"}, "values": {"mean_charges_e": {"Mn": 0.58, "Ni": -0.19}, "charges_of_unlike_sites_e": {"Ni1": -0.09, "Ni2": -0.25}, "mean_basin_volumes_Å3": {"Mn": 10.3, "Ni": 11.6}}, "ground_state": {"method": "r²SCAN", "program": "our DFT code", "energy_above_hull_meV_per_atom": 92, "magnetic_order": "ferromagnetic"}, "notes_on_the_results": {"notes": ["The remaining notes are on the crystal's structure and ground state.", "The crystal lies 92 meV per atom above another structure of this formula, a measured one (COD 1523338) in space group Pm-3m."]}, "run_times": {"this_property": ["Our DFT code, r²SCAN single point with Bader charges (4 atoms, 4,394 k-points, spin-polarised): 54 s on 16 vCPUs (Intel Xeon)."]}}